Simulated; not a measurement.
{"formula": "PdCrO2", "space_group": "R-3m", "property": "relaxed structure and ground state", "method": {"name": "r²SCAN+D3", "program": "dft", "in_general": "The crystal is relaxed with density functional theory in a plane-wave PAW code, using r²SCAN+D3, with spin. That is r²SCAN, a meta-GGA functional, with the D3(BJ) correction for dispersion forces. DFT starts from a learned potential's guess (PET-MAD or PET-OMat) where that lies near the starting structure, and from the starting structure too where the guess goes far. A few collinear magnetic orders are tried wherever a moment survives, and the relaxation keeps the starting symmetry unless such an order lowers it. All this is at 0 K, for perfectly ordered crystals, without zero-point energy, spin–orbit coupling or a Hubbard U. D3 adds an attraction between pairs of atoms, whose strength goes by their elements and their numbers of neighbours. It is used with Becke–Johnson damping and without its three-body term. D4 has one, but its pair terms differ too, since they depend on charges and have other fitted numbers. In the binding between layers, chains or molecules, that difference outweighed the triples in about half of 38 crystals that we compared. For some elements the pairs' strength can change abruptly with the number of neighbours, which put steps of up to 75 meV per atom in the energies of their measured crystals as we scaled the cells. Such steps turned up with Cr, Mn, Fe, Co, Ni, Ge, Mo, Tc, Ru, Pd, In, Sn, W, Re, Tl and Pb, though seldom with some of them.", "caveats": ["In our tests, without D3, r²SCAN made most magnetic metals' net moments too large, a few by over half. A weak moment can be several times too large, and even a large one may not be real.", "The ground state's runs didn't search the filling of the open d or f shell, so a state of lower energy, perhaps with a gap, may have been missed."]}, "notes": ["In our tests, without D3, r²SCAN made most magnetic metals' net moments too large, a few by over half. A weak moment can be several times too large, and even a large one may not be real.", "The dispersion term of r²SCAN+D3 can change abruptly with an atom's number of neighbours. As we scaled measured crystals' cells, this put steps of up to 53 meV per atom in the energies of some with Cr, and of up to 2 meV per atom in the energies of some with Pd. We didn't check this crystal or its elements' references for such a step. One could make its cell and energy wrong."], "caution": "Some of these results are doubtful; see the notes after them.", "structure": {"cell": {"a": 2.903, "c": 18.151}, "sites": [["Pd", "3a", 0, 0, 0], ["Cr", "3b", 0, 0, 0.5], ["O", "6c", 0, 0, 0.1104]], "relaxed_in": "r²SCAN+D3", "starting_structure": "a calculated one from the Materials Project", "before_relaxation": {"space_group": "R-3m", "cell": {"a": 2.944, "c": 18.058}, "sites": [["Pd", "3a", 0, 0, 0], ["Cr", "3b", 0, 0, 0.5], ["O", "6c", 0, 0, 0.1113]]}}, "values": {"volume_Å3_per_atom": 11.04, "density_g_per_cm3": 7.16, "formation_energy_eV_per_atom": -1.696, "band_gap_eV": 0.0, "magnetic_order": "antiferromagnetic", "net_spin_moment_μB_per_formula_unit": 0.0, "largest_atomic_spin_moment_μB": 2.32}, "notes_on_the_results": {"notes": ["Relaxed PdCrO₂: space group R-3m, 4 atoms in the primitive cell, 11.04 Å³ per atom, 7.16 g/cm³", "Neighbours: Pd has 2 O at 2.00 Å (180° apart) and 6 Pd at 2.90 Å. Cr has 6 O at 1.96 Å [CrO₆ octahedron, angles 85 to 95°]. O has 3 Cr at 1.96 Å and 1 Pd at 2.00 Å. The shortest Cr–Cr distance is 2.90 Å and Pd–Cr 3.46 Å.", "Formation energy: −1.696 eV per atom, from fcc Pd (space group Fm-3m, ferromagnetic in r²SCAN+D3, unlike the real metal; the moments lower it by about 10 meV per atom), antiferromagnetic bcc Cr (space group Im-3m) and O₂ molecules.", "Magnetism: antiferromagnetic, with no net moment. Spins are opposed in 2/3 of the Cr–Cr pairs at 2.90 Å. The spins form (110) layers 1.5 Å apart, two up and two down. The moments within atomic spheres, whose radii are about 0.4 of each atom's shortest bond and so grow with it, are Cr ±2.32 μB.", "This is the lowest state found from 13 collinear starts. On the structure relaxed from parallel spins, rougher runs with fewer k-points give the states these energies in meV per Cr, by the share of Cr–Cr pairs that are opposed: this order (2/3 at 2.93 Å, 1/3 at 5.07 Å and 1/3 at 6.24 Å), −31; 2/3 at 2.93 Å, 1/3 at 5.07 Å and 2/3 at 6.24 Å, −31; 2/3 at 2.93 Å, 2/3 at 5.07 Å and 1/3 at 6.24 Å, −22; 2/3 at 2.93 Å, 2/3 at 5.07 Å and 2/3 at 6.24 Å, −18.4; parallel, 0. With each relaxed and with the full k-points, this state lies 44 meV per Cr below parallel spins. The list leaves out further states, from −17.3 up.", "By our own fit to the orders' energies, the Cr–Cr pairs at 2.93 Å favour opposed spins, yet this order has 1/3 of them parallel. So a non-collinear order, which this search leaves out, is likely to be lower on the undistorted crystal, although this order's distortion can make up for that.", "This order strains the crystal by up to 0.5% and shifts atoms by up to 0.03 Å, which is averaged out in the structure above.", "Band gap (r²SCAN+D3): none, so it is a metal. Its electrons could fill whole bands, but these overlap the next by at least 0.87 eV. The density of states at the Fermi level, averaged over about 0.1 eV, is 0.13 per eV per atom."]}, "run_times": {"this_calculation": ["r²SCAN+D3 single point, 10 runs: from 3 s (4 atoms, 400 k-points, light settings) to 7 s (4 atoms, 1,600 k-points, spin-polarised, light settings) on 4 vCPUs (AMD EPYC), summing to 52 s.", "r²SCAN+D3 single point, 10 runs (spin-polarised): from 4 s (16 atoms, 128 k-points, light settings) to 1.8 min (16 atoms, 1,568 k-points) on 16 vCPUs, summing to 4.0 min.", "r²SCAN+D3 relaxation (4 atoms, 1,024 k-points, spin-polarised, 6 steps): 9 s on 4 vCPUs (AMD EPYC).", "r²SCAN+D3 relaxation, 6 runs (spin-polarised): from 10 s (8 atoms, 450 k-points, 6 steps) to 55 s (8 atoms, 3,136 k-points, 5 steps) on 16 vCPUs (AMD EPYC), summing to 2.3 min.", "r²SCAN+D3 single point with band energies (16 atoms, 1,568 k-points, bands at 344 k-points, spin-polarised): 58 s on 16 vCPUs (AMD EPYC).", "s-dftd3, D3 dispersion energies at several volumes (4 atoms): 1 s on 4 vCPUs (Intel Xeon).", "Together these used 2.0 vCPU-hours."]}}